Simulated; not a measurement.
{"material": "amorphous Si₈₂Al₁₈ oxide", "nominal_atomic_percent": {"Al": 6.19, "O": 65.64, "Si": 28.18}, "how_its_cells_were_made": "The learned potential PET-MAD-S 1.6 cooled 6 melts of about 99 atoms (starting temperature 3800 to 4400 K) at 83 to 97 K/ps, with its pressure corrected to DFT's, to 45% of their starting temperature, and then to 300 K in a few ps. VASP, in r²SCAN+rVV10 without spin, then relaxed each glass's atoms and volume at 0 K. Springs kept the hot anions from pairing. So fast a quench leaves more disorder than a real glass has, and the composition may really crystallise or unmix.", "cell": "Number 1 of 6. One cell's values scatter about the glass's.", "atoms_in_the_cell": {"Al": 6, "O": 65, "Si": 28}, "structure": {"method": "A learned potential's quench, last relaxed in r²SCAN+rVV10 by our DFT code.", "cubic_cell_side_angstrom": 11.351, "positions_angstrom": {"Al": [[6.9, 8.64, 1.96], [1.86, 5.14, 3.58], [3.78, 1.82, 1.43], [2.31, 0.25, 8.3], [11.01, 7.56, 7.64], [1.39, 3.0, 5.68]], "O": [[10.55, 10.33, 9.99], [9.46, 1.45, 9.8], [2.45, 6.11, 4.86], [8.02, 10.67, 10.3], [7.62, 8.52, 6.13], [2.9, 3.16, 6.51], [0.35, 10.4, 1.85], [2.89, 8.61, 5.7], [4.13, 8.6, 8.03], [8.09, 5.96, 8.39], [2.11, 2.03, 1.59], [2.42, 1.85, 8.75], [11.1, 5.99, 8.22], [9.44, 8.15, 7.96], [9.68, 0.34, 0.75], [2.59, 7.73, 10.08], [0.32, 4.16, 6.4], [3.58, 9.61, 0.39], [4.43, 6.23, 9.15], [11.15, 1.46, 2.7], [9.4, 10.82, 3.18], [4.57, 0.65, 0.53], [8.83, 1.66, 4.32], [0.68, 8.76, 8.27], [7.14, 3.29, 2.95], [4.61, 2.73, 2.58], [0.18, 3.9, 1.75], [6.97, 10.44, 7.84], [6.23, 4.67, 7.19], [5.51, 10.25, 10.09], [9.55, 4.04, 3.44], [0.42, 7.38, 5.84], [10.1, 11.01, 5.66], [9.41, 7.23, 4.62], [7.2, 8.34, 3.59], [2.42, 6.76, 7.49], [5.4, 4.23, 4.65], [1.58, 8.12, 1.14], [8.11, 3.27, 8.45], [9.8, 1.64, 7.22], [7.51, 10.95, 5.22], [6.37, 4.65, 9.86], [4.26, 3.61, 8.85], [5.99, 9.9, 1.34], [5.39, 5.21, 2.19], [4.04, 7.11, 0.9], [7.77, 7.58, 0.99], [1.86, 10.61, 9.66], [10.72, 3.5, 8.84], [4.13, 4.63, 11.3], [9.36, 7.03, 10.38], [1.47, 3.38, 3.87], [0.43, 11.3, 7.79], [0.07, 5.82, 3.52], [9.71, 5.81, 1.4], [5.28, 9.73, 5.92], [0.69, 1.43, 5.71], [7.23, 8.31, 9.39], [2.73, 5.2, 2.13], [3.23, 10.91, 7.05], [7.02, 6.21, 5.12], [1.8, 4.37, 8.61], [7.89, 3.79, 5.43], [10.29, 8.32, 1.15], [0.25, 8.36, 3.43]], "Si": [[8.52, 7.38, 9.02], [10.94, 0.7, 6.58], [6.59, 4.74, 5.64], [10.45, 4.87, 2.44], [3.87, 9.5, 6.69], [2.94, 8.15, 0.26], [8.93, 0.08, 4.62], [7.8, 7.58, 4.85], [6.84, 9.93, 6.3], [0.91, 2.61, 2.46], [0.3, 4.53, 7.99], [5.62, 3.85, 3.08], [9.26, 7.18, 0.62], [9.44, 0.03, 10.53], [10.48, 0.09, 2.12], [4.76, 4.79, 9.8], [9.51, 2.49, 8.57], [6.93, 9.9, 9.38], [10.98, 7.24, 4.37], [7.23, 4.62, 8.48], [8.34, 3.15, 4.03], [2.16, 7.2, 5.96], [4.94, 10.46, 0.25], [0.31, 8.8, 1.85], [4.05, 5.54, 1.3], [3.36, 7.34, 8.71], [0.48, 10.13, 9.04], [2.87, 3.24, 8.12]]}}, "density": {"method": "The volume that VASP's r²SCAN+rVV10 gave after the learned potential's quench.", "known_error": "It was 4% from the measured density (root mean square) in 45 oxide glasses and dense films.", "g_per_cm3": 2.26}, "thermal_conductivity": {"method": "Calculated by the harmonic theory of Allen and Feldman, in r²SCAN+rVV10 without spin, by our plane-wave PAW DFT code. That relaxed the cell's atoms again at its volume, to 0.003 eV/Å, and found its force constants by perturbation theory, at 500 eV and Γ. They were interpolated to 4×4×4 wavevectors, with the long-ranged forces of the Born charges. A mode's diffusivity sums its couplings to the others by the heat flux, and we gave that sum's delta function a Gaussian's standard deviation of 1.5 meV, which is four spacings of the lower half of the modes. The modes have Bose–Einstein statistics, and the structure is frozen at every temperature. Anharmonicity, the long free paths of sound waves, any electrons' heat and a film's interfaces are left out.", "known_error": "It usually reads low, and it failed its check on films. For about 55 bulk oxide glasses at room temperature, it gave a median 0.8 of the measured value, and 0.65 to 1.1 for eight in ten. About a quarter of those were measured as diffusivities, which we multiplied by our own heat capacities. For 19 oxide and nitride films the median was 0.8 too, but that range was 0.5 to 1.6, and it predicted the changes between one laboratory's films no better than assuming none. In–Zn and In–Ga–Zn oxides read 0.45 to 0.75, and no oxide of Hf or Zr could be checked. Other temperatures are nearly unchecked, and the cold values can be much lower still, as Si₃N₄'s was at 100 K.", "at_300_k_w_per_m_k": 0.99, "along_x_y_and_z_at_300_k_w_per_m_k": [0.955, 1.12, 0.898], "by_temperature_w_per_m_k": {"100 K": 0.488, "150 K": 0.681, "200 K": 0.816, "250 K": 0.915, "300 K": 0.99, "400 K": 1.09, "500 K": 1.16, "600 K": 1.2}}, "dielectric_response": {"method": "Perturbation theory in r²SCAN+rVV10 by our DFT code, on a shifted 2×2×2 mesh, with the ions' part from the harmonic modes at Γ. One soft mode can dominate that part in a cell.", "known_error": "These weren't themselves checked against measurements. In 356 oxide cells both constants were a median 2% above those of a method in VASP, whose static constant erred by about 25% against measured oxides. That one was 1.6 to 1.8 times too high for five of nine films with much La or Zr, and only 0.4 to 0.6 of the four highest measured constants, those of Nb₂O₅, SrTa₂O₆, LaLuO₃ and a bismuth borate.", "electronic_dielectric_constant": 2.19, "static_dielectric_constant": 4.17, "mean_born_charges_e": {"Al": 2.58, "O": -1.62, "Si": 3.22}}, "run_times": ["r²SCAN+rVV10 relaxation, perturbation theory with a field and Allen–Feldman sums in our DFT code (99 atoms): 461 s on 16 vCPUs (AMD EPYC)."]}